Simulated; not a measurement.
{"formula": "Ba8Bi3SbBr4", "space_group": "R-3m", "property": "Mössbauer parameters", "of": {"nucleus": "121Sb"}, "method": {"name": "r²SCAN+rVV10", "program": "dft", "known_error": "In our tests its isomer shifts missed 16 measured ones by 0.5 mm/s on average, and its quadrupole couplings missed 83 measured ones of various elements, three of them Sb's, by 10% in the median."}, "notes": ["The parameters are for atoms at rest. Velocities are for the γ ray of 37.13 keV. The coupling is eQVzz, for the ground level's tabulated quadrupole moment Q of −543 mb (Stone, IAEA, INDC(NDS)-0833, 2021).", "The isomer shift is against InSb, from the density at the nucleus by a straight line that is fitted to the measured shifts of 16 sites. In our tests that line put InSb itself at +0.47 mm/s, and not at zero. How well it ranks similar crystals hasn't been tested.", "Spin–orbit coupling is left out, which can move the gradients at and beside Bi and Sb. In our tests it moved some heavy elements' by next to nothing, and Bi's in Bi₂Se₃ by over half.", "The remaining notes are on the crystal's structure and ground state.", "The ground state's two gaps alone don't show whether spin–orbit coupling has inverted the bands.", "Without spin–orbit coupling, the gap in r²SCAN+rVV10 of a compound of Pb, Bi or Po can be far wider than the real one, as it is in PbTe and Bi₂Te₃.", "With spin–orbit coupling a gap in r²SCAN+rVV10 is usually too narrow, unless the bands are inverted, so it needn't be nearer the real one than the gap without."], "structure": {"cell": {"a": 10.093, "c": 22.926}, "sites": [["Ba", "6c", 0, 0, 0.2467], ["Ba", "18h", 0.1656, 0.8344, 0.5797], ["Bi", "9d", 0.5, 0, 0.5], ["Sb", "3b", 0, 0, 0.5], ["Br", "3a", 0, 0, 0], ["Br", "9e", 0.5, 0, 0]], "relaxed_in": "r²SCAN+rVV10", "starting_structure": "a calculated one from the Alexandria database"}, "values": {"sites": {"Sb": {"isomer_shift_mm_per_s": 1.15, "quadrupole_coupling_mm_per_s": -2.6, "Vzz_1e21_V_per_m2": 5.93, "asymmetry": 0, "Vzz_axis": "along c"}}}, "ground_state": {"method": "r²SCAN+rVV10", "program": "dft", "energy_above_hull_meV_per_atom": 45, "magnetic_order": "none"}, "notes_on_the_results": {"notes": ["By Löwdin's projections, Sb's valence shell holds 1.52 s and 4.05 p electrons, of which the p orbital along the axis of Vzz holds 1.36 electrons, and the two across it 1.35 each on average. These counts move charge from anions to cations, so they compare only between sites with like neighbours, and to about 0.03 electron. In our tests an imbalance of under 0.2 electron followed the gradient poorly. In a few test crystals an s electron was worth about −19 mm/s of shift, and a p electron +1."]}, "run_times": {"this_property": ["r²SCAN+rVV10 single point with electric field gradients (16 atoms, 4×4×4 k-mesh): 44 s on 4 vCPUs (Intel Xeon).", "r²SCAN+rVV10 single point (16 atoms, 4×4×4 k-mesh): 81 s on 4 vCPUs (Intel Xeon).", "Together these used 8.3 vCPU-minutes."]}}